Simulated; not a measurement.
{"formula": "NaCaTlSn", "space_group": "F-43m", "property": "band gap", "method": {"name": "HSE06, without phonons or spin–orbit coupling, but for the values that name the coupling", "program": "dft", "known_error": "In our tests on 27 semiconductors to which it gave under 1 eV, HSE06 missed the measured gap by 0.2 eV on average."}, "notes": ["HSE06's band edges were sought on its k-mesh, at points where the ground state's bands lie at or near their edges, and where its own levels pointed to a narrower gap. So a place that symmetry doesn't fix is usually taken from those bands, and is only rough.", "The change that spin–orbit coupling makes to the gap is from HSE06 made self-consistent with it.", "In our tests on 16 gaps under 4 eV, HSE06 with the coupling was 0.2 eV narrower than measured on average, and it can be 1 eV narrower in an ionic crystal.", "Coordinates of k are in the reciprocal axes of the conventional cell."], "caution": "Some of these results are doubtful; see the notes after them.", "values": {"band_gap_eV": 0.36, "gap_type": "indirect", "valence_top_at": "near k = (0.35, 0.35, 0)", "conduction_bottom_at": "near k = (0.44, 0.44, 0)", "least_direct_gap_eV": 0.54, "least_direct_gap_at": "near k = (0.38, 0.38, 0)", "band_gap_with_spin_orbit_eV": 0.0}, "structure": {"cell": {"a": 7.627}, "sites": [["Na", "4a", 0, 0, 0], ["Ca", "4b", 0.5, 0.5, 0.5], ["Tl", "4c", 0.25, 0.25, 0.25], ["Sn", "4d", 0.75, 0.75, 0.75]], "relaxed_in": "r²SCAN", "starting_structure": "a calculated one from the Alexandria database"}, "ground_state": {"method": "r²SCAN", "program": "dft", "energy_above_hull_meV_per_atom": 30, "band_gap_eV": 0.23, "band_gap_with_spin_orbit_eV": 0.0, "magnetic_order": "none"}, "notes_on_the_results": {"notes": ["At their nearest, the two edges' k-points lie 0.11 Å⁻¹ apart.", "With the coupling, any gap is under 0.05 eV.", "The remaining notes are on the crystal's structure and ground state.", "Spin–orbit coupling takes the ground state's density of states at the Fermi level from 0.00 to 0.03 per eV per atom."]}, "run_times": {"this_property": ["HSE06 single point with band energies, 9 runs (4 atoms, 5×5×5 k-mesh): from 8 s (bands at 5 k-points) to 22 s (bands at 11 k-points) on 16 vCPUs, summing to 2.4 min.", "HSE06+SOC single point with band energies (4 atoms, 5×5×5 k-mesh, bands at 4 k-points): 76 s on 16 vCPUs (Intel Xeon).", "Together these used 58 vCPU-minutes."]}}